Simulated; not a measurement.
{"formula": "Ag4OF2", "space_group": "C2/m", "property": "electric field gradients and quadrupole couplings", "method": {"name": "r²SCAN", "program": "dft", "known_error": "In our tests on 74 crystals, none a known magnet or with a U, 83 quadrupole couplings lay typically 10% from the measured ones, but small ones can be far off, and in four salts with nearly degenerate d orbitals Fe's Mössbauer splittings were mostly 1.6 to 3 times too large."}, "notes": ["The gradients are for atoms at rest. Vzz is the tensor's principal value of largest size. A coupling is the size of eQVzz/h, for the isotope's tabulated quadrupole moment Q (Stone, IAEA, INDC(NDS)-0833, 2021). A site's number counts its element's sites in the structure's order.", "The gradients are those of the magnetic state, whose order, uneven filling of the orbitals or slight distortion can give a site a gradient or an asymmetry that the structure's symmetry forbids. Where it makes a site's atoms differ, the largest is given. An NQR line leaves out the hyperfine field of that order, which would split it.", "The remaining notes are on the crystal's structure and ground state.", "Without a U, r²SCAN can turn an insulating oxide or halide with moments into a metal."], "caution": "Some of these results are doubtful; see the notes after them.", "values": {"sites": {"Ag1": {"Vzz_1e21_V_per_m2": -7.3, "asymmetry": 0.37}, "Ag2": {"Vzz_1e21_V_per_m2": 6.88, "asymmetry": 0.47}, "O": {"Vzz_1e21_V_per_m2": -7.42, "asymmetry": 0.44, "Vzz_axis": "at 52° to its shortest bond (to Ag)", "isotope": "17O", "quadrupole_coupling_size_MHz": 4.59, "highest_NQR_line_MHz": 1.33}, "F": {"Vzz_1e21_V_per_m2": 4.9, "asymmetry": 0.28}}}, "structure": {"cell": {"a": 12.946, "b": 3.073, "c": 5.554, "beta": 115.11}, "sites": [["Ag", "4i", 0.1025, 0, 0.444], ["Ag", "4i", 0.3923, 0, 0.1025], ["O", "2a", 0, 0, 0], ["F", "4i", 0.2525, 0, 0.2594]], "relaxed_in": "r²SCAN", "starting_structure": "a calculated one from the Alexandria database"}, "ground_state": {"method": "r²SCAN", "program": "dft", "energy_above_hull_meV_per_atom": 52, "magnetic_order": "antiferromagnetic"}, "notes_on_the_results": {"notes": ["By Löwdin's projections, O's p orbital along the axis of Vzz holds 1.80 electrons, and the two across it 1.61 each on average. These counts move charge from anions to cations, so they compare only between sites with like neighbours, and to about 0.03 electron. In our tests an imbalance of under 0.2 electron followed the gradient poorly.", "At Ag1, Ag2 and F, a coarser mesh of k-points may change the gradient by up to a quarter, or by 0.04 × 10²¹ V/m² where it is small.", "The remaining notes are on the crystal's structure and ground state.", "DFT often gives a metal weak moments that the real one lacks, so this one's may not be real."]}, "run_times": {"this_property": ["r²SCAN single point with electric field gradients, 2 runs (14 atoms, spin-polarised): 38 s (540 k-points) and 55 s (960 k-points) on 16 vCPUs (AMD EPYC).", "r²SCAN single point (14 atoms, 512 k-points, spin-polarised): 48 s on 16 vCPUs (AMD EPYC).", "Together these used 38 vCPU-minutes."]}}